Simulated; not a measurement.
{"formula": "Zn2Mn3O8", "space_group": "Pmn2_1", "property": "Bader charges", "method": {"name": "r²SCAN+U (U = 1.7 eV on Mn), with Bader's analysis of the density", "program": "our DFT code", "known_error": "In our tests on over 100 crystals, our DFT code's and VASP's mean charges of an element differed by 0.01 e in the median, and by about 0.3 e at most, in perchlorates, where our DFT code's match a calculation with all the electrons."}, "notes": ["Sites are numbered by element in the order of the structure's list, and are given only where an element's atoms differ by 0.05 e or more.", "A Bader charge is not an oxidation state: in a salt it's usually smaller, and in an alloy it also counts how the atoms share the space.", "Our own script averages the atoms' charges, and gives any maximum of the density on a bond between two like atoms of a non-metal or metalloid to those atoms.", "The remaining notes are on the crystal's structure and ground state.", "In our tests on oxides, the gap in r²SCAN with a U missed measured ones by 0.5 eV on average, and was about as often too wide as too narrow.", "r²SCAN+U can choose the wrong magnetic order, or give one to a crystal that really has none."], "values": {"mean_charges_e": {"Zn": 1.41, "Mn": 2.0, "O": -1.1}, "charges_of_unlike_sites_e": {"O1": -1.15, "O2": -1.09, "O3": -1.05, "O4": -1.07, "O5": -1.15, "O6": -1.08}, "mean_basin_volumes_Å3": {"Zn": 9.6, "Mn": 6.7, "O": 11.6}}, "structure": {"cell": {"a": 5.754, "b": 4.926, "c": 9.307}, "sites": [["Zn", "2a", 0, 0.1661, 0], ["Zn", "2a", 0, 0.1698, 0.3922], ["Mn", "2a", 0, 0.8267, 0.6797], ["Mn", "4b", 0.2412, 0.6629, 0.1812], ["O", "2a", 0, 0.1611, 0.7877], ["O", "2a", 0, 0.4973, 0.5745], ["O", "2a", 0, 0.5372, 0.0676], ["O", "2a", 0, 0.8067, 0.2885], ["O", "4b", 0.221, 0.0196, 0.562], ["O", "4b", 0.2366, 0.6581, 0.7848]], "relaxed_in": "r²SCAN+U (U = 1.7 eV on Mn)", "starting_structure": "a guess, made by putting other elements into another crystal's structure, and relaxing or resizing it with learned potentials"}, "ground_state": {"method": "r²SCAN+U", "program": "our DFT code", "energy_above_hull_meV_per_atom": 0, "magnetic_order": "ferromagnetic"}, "run_times": {"this_property": ["Our DFT code, r²SCAN+U single point with Bader charges (26 atoms, 168 k-points, spin-polarised): 68 s on 16 vCPUs (AMD EPYC)."]}}